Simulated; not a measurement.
{"series": "Knocking atoms off Si(110), with one H on each top Si atom, then modified (added HCl: 2 in the cell, or 1.6 per nm²), along the normal", "what_changes": "the kicked atoms", "about": "These values are gathered from the members' own records, and the series may have further members that aren't given here. A pair of members is compared in the methods that have both. The methods disagree on it if two put it in opposite orders, each by more than any stated margin, and it's otherwise too close to tell if one is within that margin. Signs are counted likewise. A percentage is null where the mean size is within the margin. Agreement between methods doesn't show that they're right.", "quantities": [{"quantity": "the least kick that takes it off, in eV", "methods_and_checks": ["Molecular dynamics in r²SCAN in VASP, on few k-points, with each threshold found to within 3%. Where surfaces are compared, each has one site, chosen for its few bonds to the host, and beside a foreign atom if any is. It needn't be the easiest site. A group's atoms all get the same velocity, and the threshold for a recoil of just one of them could be quite different. A sample was searched again in other functionals. Three thresholds in r²SCAN were checked against electron-beam damage. A threshold's largest part is the energy to free an atom, which was checked by 24 elements' cohesive energies, without zero-point or spin–orbit terms. In r²SCAN those are a mean of 0.36 eV (6%) off, and the differences between elements 0.51 eV (25%), of which 94% have the right sign. The three thresholds meet the marks that were set beforehand, but those differences miss theirs, of 20%, so a comparison between elemental solids is rough."], "members": [{"member": "Cl from atom 84, with 1 bond to Si", "note": "Cl₂(SiH) leaves.", "r²SCAN": 4.15}, {"member": "H from atom 87, with 1 bond to Si", "r²SCAN": 3.98}, {"member": "SiHCl₂ from atom 83, with 1 bond to Si", "r²SCAN": 4.02}]}, {"quantity": "the frozen removal energy, in eV", "methods_and_checks": ["In VASP, on few k-points. The energy to take the kicked atoms far away with every atom frozen, theirs and the slab's, as single points on the r²SCAN structure. The slab and the free atoms are each neutral, and each the lowest that a few starting spins led to. The other methods start from r²SCAN's electronic states, and only rVV10 has long-range dispersion. Nothing relaxes, so it's more than a desorption energy. It can't be measured."], "members": [{"member": "Cl from atom 84, with 1 bond to Si", "r²SCAN": 4.47, "r²SCAN+rVV10": 4.56, "PBEsol": 4.75, "RPBE": 4.19, "HSE06": 4.47}, {"member": "H from atom 87, with 1 bond to Si", "r²SCAN": 3.69, "r²SCAN+rVV10": 3.71, "PBEsol": 3.67, "RPBE": 3.48, "HSE06": 3.67}, {"member": "SiHCl₂ from atom 83, with 1 bond to Si", "r²SCAN": 2.79, "r²SCAN+rVV10": 3.06, "PBEsol": 2.92, "RPBE": 2.25, "HSE06": 2.75}], "agreement": {"margin": 0.1, "all methods": {"on_each_member's_sign": {"agree": 3, "disagree": 0}, "on_each_pair's_order": {"agree": 3, "disagree": 0}}, "r²SCAN+rVV10 against r²SCAN": {"on_each_member's_sign": {"agree": 3, "disagree": 0}, "on_each_pair's_order": {"agree": 3, "disagree": 0}, "mean_difference": 0.127, "mean_absolute_difference_as_percent_of_the_mean_size": 3.5, "mean_absolute_difference_in_changes_between_members_as_percent_of_their_mean_size": 14.9}, "PBEsol against r²SCAN": {"on_each_member's_sign": {"agree": 3, "disagree": 0}, "on_each_pair's_order": {"agree": 3, "disagree": 0}, "mean_difference": 0.13, "mean_absolute_difference_as_percent_of_the_mean_size": 3.9, "mean_absolute_difference_in_changes_between_members_as_percent_of_their_mean_size": 17.9}, "RPBE against r²SCAN": {"on_each_member's_sign": {"agree": 3, "disagree": 0}, "on_each_pair's_order": {"agree": 3, "disagree": 0}, "mean_difference": -0.343, "mean_absolute_difference_as_percent_of_the_mean_size": 9.4, "mean_absolute_difference_in_changes_between_members_as_percent_of_their_mean_size": 19.6}, "HSE06 against r²SCAN": {"on_each_member's_sign": {"agree": 3, "disagree": 0}, "on_each_pair's_order": {"agree": 3, "disagree": 0}, "mean_difference": -0.02, "mean_absolute_difference_as_percent_of_the_mean_size": 0.5, "mean_absolute_difference_in_changes_between_members_as_percent_of_their_mean_size": 2.4}}}]}